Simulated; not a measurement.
{"formula": "CaZnGe2O6", "space_group": "C2/c", "property": "Raman spectrum", "method": {"name": "harmonic modes at Γ, from force constants, Born charges and Raman tensors by perturbation theory in r²SCAN, with Placzek's formula for a powder's areas at 532 nm and 300 K, off resonance", "program": "The DFT code, with our own scripts for the modes, their symmetries and their areas", "known_error": "In our tests on 40 insulators, half of 110 measured Raman lines were met within 1.4%, and nine in ten within 7%; the line of largest area was the one that is measured strongest in 8 of 10 crystals (whose spectra we took from memory), and no efficiency was set against a measured one."}, "notes": ["Strongest means of largest area. Widths aren't calculated, and a narrow line may stand taller.", "Only a few kinds of bond are examined in naming a mode's motion, so it may also stretch others.", "The remaining notes are on the crystal's structure and ground state.", "The gap in r²SCAN is typically 20 to 30% too narrow, by our tests."], "structure": {"cell": {"a": 10.173, "b": 8.958, "c": 5.434, "beta": 105.26}, "sites": [["Ca", "4e", 0, 0.1956, 0.25], ["Zn", "4e", 0, 0.5916, 0.25], ["Ge", "8f", 0.2157, 0.0986, 0.7732], ["O", "8f", 0.1085, 0.4076, 0.1343], ["O", "8f", 0.1372, 0.2631, 0.6564], ["O", "8f", 0.1413, 0.0294, 0.0153]], "relaxed_in": "r²SCAN", "starting_structure": "a measured one from the Crystallography Open Database"}, "values": {"lines_allowed_by_symmetry": 30, "strongest_line_cm-1": 834, "strongest_line_percent_of_area": 37, "strongest_line_efficiency_1e-9_per_cm_per_sr": 170, "total_efficiency_1e-9_per_cm_per_sr": 470, "lines": [{"frequency_cm-1": 92, "symmetry": "Ag", "area_percent_of_strongest": 4, "kinetic_energy_and_motion": "Ge 62%, O 37%"}, {"frequency_cm-1": 97, "symmetry": "Bg", "area_percent_of_strongest": 4, "kinetic_energy_and_motion": "Ge 55%, O 18%, Ca 16%"}, {"frequency_cm-1": 134, "symmetry": "Bg", "area_percent_of_strongest": 4, "kinetic_energy_and_motion": "Zn 70%"}, {"frequency_cm-1": 137, "symmetry": "Ag", "area_percent_of_strongest": 1, "kinetic_energy_and_motion": "Zn 58%, Ge 27%"}, {"frequency_cm-1": 145, "symmetry": "Ag", "area_percent_of_strongest": 4, "kinetic_energy_and_motion": "Ge 35%, Ca 31%, Zn 17%"}, {"frequency_cm-1": 146, "symmetry": "Bg", "area_percent_of_strongest": "<1", "kinetic_energy_and_motion": "Ca 55%, O 34%"}, {"frequency_cm-1": 157, "symmetry": "Bg", "area_percent_of_strongest": 2, "kinetic_energy_and_motion": "Ca 47%, O 25%, Ge 16%"}, {"frequency_cm-1": 183, "symmetry": "Bg", "area_percent_of_strongest": "<1", "kinetic_energy_and_motion": "Zn 56%, Ge 30%"}, {"frequency_cm-1": 185, "symmetry": "Ag", "area_percent_of_strongest": 4, "kinetic_energy_and_motion": "O 75%, Ge 16%"}, {"frequency_cm-1": 220, "symmetry": "Ag", "area_percent_of_strongest": 3, "kinetic_energy_and_motion": "Ge 33%, O 26%, Ca 22%"}, {"frequency_cm-1": 235, "symmetry": "Bg", "area_percent_of_strongest": "<1", "kinetic_energy_and_motion": "Ge 40%, O 30%, Zn 16%"}, {"frequency_cm-1": 255, "symmetry": "Ag", "area_percent_of_strongest": 6, "kinetic_energy_and_motion": "O 45%, Ge 36%, Ca 18%"}, {"frequency_cm-1": 272, "symmetry": "Bg", "area_percent_of_strongest": 6, "kinetic_energy_and_motion": "O 84%"}, {"frequency_cm-1": 285, "symmetry": "Ag", "area_percent_of_strongest": 11, "kinetic_energy_and_motion": "O 78%"}, {"frequency_cm-1": 288, "symmetry": "Bg", "area_percent_of_strongest": 2, "kinetic_energy_and_motion": "Ge 35%, O 32%, Ca 23%"}, {"frequency_cm-1": 290, "symmetry": "Bg", "area_percent_of_strongest": 9, "kinetic_energy_and_motion": "O 59%, Ca 24%"}, {"frequency_cm-1": 322, "symmetry": "Ag", "area_percent_of_strongest": 30, "kinetic_energy_and_motion": "O 93%"}, {"frequency_cm-1": 349, "symmetry": "Bg", "area_percent_of_strongest": 3, "kinetic_energy_and_motion": "O 88%"}, {"frequency_cm-1": 382, "symmetry": "Ag", "area_percent_of_strongest": 2, "kinetic_energy_and_motion": "O 86%"}, {"frequency_cm-1": 416, "symmetry": "Bg", "area_percent_of_strongest": 7, "kinetic_energy_and_motion": "O 76%"}, {"frequency_cm-1": 423, "symmetry": "Ag", "area_percent_of_strongest": "<1", "kinetic_energy_and_motion": "O 88%"}, {"frequency_cm-1": 444, "symmetry": "Bg", "area_percent_of_strongest": 2, "kinetic_energy_and_motion": "O 90%"}, {"frequency_cm-1": 512, "symmetry": "Bg", "area_percent_of_strongest": "<1", "kinetic_energy_and_motion": "O 71%, Ge 28%"}, {"frequency_cm-1": 544, "symmetry": "Ag", "area_percent_of_strongest": 47, "kinetic_energy_and_motion": "O 80%, Ge 18%"}, {"frequency_cm-1": 714, "symmetry": "Ag", "area_percent_of_strongest": 3, "kinetic_energy_and_motion": "O 92%; stretches Ge–O"}, {"frequency_cm-1": 744, "symmetry": "Bg", "area_percent_of_strongest": 5, "kinetic_energy_and_motion": "O 88%; stretches Ge–O"}, {"frequency_cm-1": 794, "symmetry": "Ag", "area_percent_of_strongest": 9, "kinetic_energy_and_motion": "O 81%, Ge 19%; stretches Ge–O"}, {"frequency_cm-1": 804, "symmetry": "Bg", "area_percent_of_strongest": 1, "kinetic_energy_and_motion": "O 83%, Ge 17%; stretches Ge–O"}, {"frequency_cm-1": 834, "symmetry": "Ag", "area_percent_of_strongest": 100, "kinetic_energy_and_motion": "O 91%; stretches Ge–O"}, {"frequency_cm-1": 838, "symmetry": "Bg", "area_percent_of_strongest": 2, "kinetic_energy_and_motion": "O 95%; stretches Ge–O"}], "optical_modes_by_where_symmetry_allows_them": {"Raman": "14Ag + 16Bg", "infrared": "13Au + 14Bu"}, "mean_electronic_permittivity": 3.48}, "ground_state": {"method": "r²SCAN", "program": "dft", "energy_above_hull_meV_per_atom": 10, "magnetic_order": "none"}, "notes_on_the_results": {"notes": ["In the vibration at 834 cm⁻¹, with the largest move of an atom taken as 0.1 Å, the first-order changes of length include −0.02 to +0.11 Å for Ge–O (1.72 to 1.81 Å long, and changing most at 1.73), −0.06 to −0.05 Å for Zn–O (2.07 to 2.17 Å long, and changing most at 2.07) and −0.03 to 0.00 Å for Ca–O (2.36 to 2.67 Å long, and changing most at 2.36).", "For the three strongest lines, the sites with at least 15% of the kinetic energy are: O1 (56%) and O2 (35%) in the Ag line at 834 cm⁻¹; O3 (71%) and Ge (18%) in the Ag line at 544 cm⁻¹; O2 (41%), O1 (36%) and O3 (17%) in the Ag line at 322 cm⁻¹. An element's sites are numbered in the structure's order.", "A separate calculation of its harmonic spectrum, by frozen waves, found no imaginary mode at its own wavevectors."]}, "run_times": {"this_property": ["r²SCAN DFPT Γ-point phonons, permittivity and Born charges with their ground state (20 atoms, 45 k-points, further k-points of its own for the field's response): 44 s on 16 vCPUs (AMD EPYC).", "r²SCAN DFPT Raman tensors and χ⁽²⁾ with their ground state (20 atoms, 3×3×3 k-mesh, 80-point k-mesh for the density and further k-points of its own for the field's response): 2.2 min on 16 vCPUs (AMD EPYC).", "Together these used 46 vCPU-minutes."]}}